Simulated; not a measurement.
{"formula": "Pr3IrO7", "space_group": "Cmcm", "property": "Bader charges", "method": {"name": "r²SCAN, with Bader's analysis of the density", "program": "our DFT code", "known_error": "In our tests on ten compounds of lanthanides with 4f in the core, our DFT code's charge on the lanthanide was 0.03 to 0.08 e higher than VASP's, and no other element's differed by more."}, "notes": ["Sites are numbered by element in the order of the structure's list, and are given only where an element's atoms differ by 0.05 e or more.", "A Bader charge is not an oxidation state: in a salt it's usually smaller, and in an alloy it also counts how the atoms share the space.", "Our own script averages the atoms' charges, and gives any maximum of the density on a bond between two like atoms of a non-metal or metalloid to those atoms.", "The values leave out spin–orbit coupling.", "The remaining notes are on the crystal's structure and ground state.", "A real form can lie above another if it is made at high pressure or temperature. DFT can also misrank two forms, as r²SCAN puts rutile above anatase, and hcp Co above bcc.", "Pr is calculated as trivalent, with its 4f electrons held in the core, so their moment and levels are left out. Its PAW file is pslibrary's, regenerated with an added f projector that was set by agreement with VASP.", "Pr's filled 4f level can really lie above the anions' bands, and narrow the gap greatly.", "The ground state's values with spin–orbit coupling are our DFT code's without it, plus the changes that VASP finds in r²SCAN, since our DFT code can't add it with our PAW files that hold 4f electrons in the core.", "The magnetic orders were compared without spin–orbit coupling, which is strong on Ir, and can change which is lowest.", "r²SCAN can choose the wrong magnetic order, or give one to a crystal that really has none."], "caution": "The crystal's structure or ground state is in some doubt; see the notes after the results.", "structure": {"cell": {"a": 11.129, "b": 7.445, "c": 7.567}, "sites": [["Pr", "4a", 0, 0, 0], ["Pr", "8g", 0.2204, 0.3112, 0.25], ["Ir", "4b", 0, 0.5, 0], ["O", "4c", 0, 0.4098, 0.25], ["O", "8g", 0.131, 0.0278, 0.25], ["O", "16h", 0.1254, 0.3184, 0.541]], "relaxed_in": "r²SCAN", "starting_structure": "a calculated one from the Materials Project"}, "values": {"mean_charges_e": {"Pr": 2.22, "Ir": 2.02, "O": -1.24}, "charges_of_unlike_sites_e": {"O1": -1.07, "O2": -1.42, "O3": -1.19}, "mean_basin_volumes_Å3": {"Pr": 16.9, "Ir": 11.5, "O": 13.5}}, "ground_state": {"method": "r²SCAN", "program": "our DFT code", "energy_above_hull_meV_per_atom": 6, "magnetic_order_without_4f_moments": "antiferromagnetic"}, "notes_on_the_results": {"notes": ["The remaining notes are on the crystal's structure and ground state.", "The crystal lies 6 meV per atom above another structure of this formula, one built by analogy with a form of Pr₃MoO₇, in space group P2_12_12_1.", "The ground state's band edges weren't searched for again with spin–orbit coupling, so its gap with that may be too wide.", "Without a U, the gap in r²SCAN of a compound with moments on an open d shell can be several times too narrow.", "By the formula's charges, its Ir has four 5d electrons, and in an octahedron spin–orbit coupling usually leaves such an ion with no moment (J = 0). So the real crystal may well have no moments on Ir, and no order of them. In our tests K₂OsBr₆ and Ba₂YIrO₆ kept their moments even with the coupling, though both are really non-magnetic (Warzanowski et al., doi:10.1103/PhysRevB.108.125120, 2023; and Hammerath et al., arXiv:1707.06027, 2017)."]}, "run_times": {"this_property": ["Our DFT code, r²SCAN single point with Bader charges (44 atoms, 160 k-points, spin-polarised): 1.9 min on 16 vCPUs (AMD EPYC)."]}}